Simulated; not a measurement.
{"formula": "CuMg2GaS4", "space_group": "I-42m", "property": "electronic permittivity and Born charges", "method": {"name": "HSE06 perturbation theory, with the ions held, on the structure from r²SCAN", "program": "dft", "known_error": "In our tests of HSE06 on 19 crystals without moments, the electronic permittivity was typically 2% from the measured one, and at worst 35% too low."}, "notes": ["Those differ slightly, which adds to the error of any difference between the runs, and can by itself fail a check.", "The indices and the reflectance, at normal incidence, hold well below the gap and above the vibrations, and the polarisability is by Clausius and Mossotti's relation. A single permittivity is a mean over directions, and the single index and the reflectance follow from the mean electronic permittivity. The principal indices are listed lowest first, and the birefringence is their spread.", "Tensors have x along a and y in the plane of a and b, and a Born tensor is that of the atom at its site's listed position, with a row for each direction of the field.", "The structure's stability wasn't tested in HSE06.", "The remaining notes are on the crystal's structure and ground state.", "r²SCAN puts Cu's and Ag's filled d levels too high, so such a compound's gap is typically 0.6 to 1.1 eV too narrow, and can close."], "caution": "Some of these results are doubtful; see the notes after them.", "structure": {"cell": {"a": 5.494, "c": 10.919}, "sites": [["Cu", "2a", 0, 0, 0], ["Mg", "4d", 0, 0.5, 0.25], ["Ga", "2b", 0, 0, 0.5], ["S", "8i", 0.2464, 0.2464, 0.384]], "relaxed_in": "r²SCAN", "starting_structure": "a calculated one, made by putting other elements into a structure from the Materials Project or the Crystallography Open Database and relaxing it with the learned potential PET-OMat"}, "values": {"electronic_permittivity": 4.85, "refractive_index": 2.2, "principal_refractive_indices": [2.157, 2.225, 2.225], "birefringence": 0.068, "reflectance_below_the_gap": 0.141, "electronic_polarisability_Å3_per_formula_unit": 22.1, "electronic_permittivity_tensor": [[4.95, 0, 0], [0, 4.95, 0], [0, 0, 4.65]], "born_charges_e": [{"site": "Cu", "mean": 0.78, "tensor": [[0.88, 0, 0], [0, 0.88, 0], [0, 0, 0.57]]}, {"site": "Mg", "mean": 1.97, "tensor": [[1.82, 0.16, 0], [-0.16, 1.82, 0], [0, 0, 2.26]]}, {"site": "Ga", "mean": 2.62, "tensor": [[2.78, 0, 0], [0, 2.78, 0], [0, 0, 2.29]]}, {"site": "S", "mean": -1.83, "tensor": [[-1.83, -0.14, 0.35], [-0.14, -1.83, 0.35], [0.23, 0.23, -1.84]]}]}, "ground_state": {"method": "r²SCAN", "program": "dft", "energy_above_hull_meV_per_atom": 38, "magnetic_order": "none"}, "notes_on_the_results": {"notes": ["The field's k-mesh was a little too coarse. So HSE06's response is corrected by two thirds of the change that r²SCAN shows from that mesh to a converged one, since HSE06's electronic permittivity changed by about that share in our tests. Uncorrected, the mean electronic permittivity is 4.70."]}, "run_times": {"this_property": ["HSE06 single point (8 atoms, 32 k-points): 13 s on 16 vCPUs (AMD EPYC).", "HSE06 DFPT permittivity and Born charges with their ground state (8 atoms, 32 k-points): 5.5 min on 16 vCPUs (AMD EPYC).", "r²SCAN DFPT permittivity and Born charges with their ground state (8 atoms, 32 k-points): 52 s on 4 vCPUs (AMD EPYC).", "r²SCAN DFPT permittivity and Born charges with their ground state (8 atoms, 5×5×5 k-mesh, further k-points of its own for the field's response): 11 s on 16 vCPUs (AMD EPYC).", "Together these used 98 vCPU-minutes."]}}